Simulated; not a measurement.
{"formula": "AgW2O2F9", "space_group": "P2/c", "property": "refractive index and optical absorption", "method": {"name": "r²SCAN+rVV10 by independent particles, moved to HSE06's gap, without excitons, local fields, phonons or spin–orbit coupling", "program": "dft", "known_error": "In our tests on 54 crystals with direct gaps over 1.2 eV, it missed the refractive index measured below the gap by 3% on average, while Abbe numbers were about a quarter too high, and absorption near the edge was often only half the measured."}, "notes": ["Local fields would lower the index and the absorption most for light polarised perpendicular to its layers. In our tests on four layered semiconductors, that index less the one within the layers was 0.2 to 0.6 too high, so a large birefringence may be half the real one, and a small one many times too small or of the wrong sign. If p, d or f levels of W form a band edge, spin–orbit coupling mixes them, which can brighten a weak or forbidden transition, though not one that parity forbids.", "The onsets share the error of HSE06's gap. In our tests on 35 oxides of early transition metals to which it gave over 4 eV, HSE06's gap was always wider than the measured one, mostly an edge of absorption, by 1.0 eV on average.", "Coordinates of k are in the reciprocal axes of the conventional cell.", "The remaining notes are on the crystal's structure and ground state.", "r²SCAN+rVV10 puts Cu's and Ag's filled d levels too high, so such a compound's gap is typically 1 to 2 eV too narrow, and can close.", "With spin–orbit coupling a gap in r²SCAN+rVV10 is usually too narrow, so it needn't be nearer the real one than the gap without."], "caution": "Some of these results are doubtful; see the notes after them.", "structure": {"cell": {"a": 5.22, "b": 4.872, "c": 14.973, "beta": 104.08}, "sites": [["Ag", "2e", 0, 0.1601, 0.25], ["W", "4g", 0.3609, 0.2738, 0.6124], ["O", "4g", 0.2519, 0.3981, 0.5053], ["F", "2f", 0.5, 0.8959, 0.25], ["F", "4g", 0.1012, 0.4122, 0.6682], ["F", "4g", 0.1712, 0.0558, 0.1006], ["F", "4g", 0.3427, 0.0812, 0.9012], ["F", "4g", 0.4228, 0.4362, 0.3334]], "relaxed_in": "r²SCAN+rVV10", "starting_structure": "a guess, made by putting other elements into another crystal's structure, and relaxing or resizing it with learned potentials"}, "values": {"refractive_index_at_long_wavelengths": 1.71, "electronic_permittivity": 2.93, "refractive_index_at_589_nm": 1.74, "refractive_index_at_589_nm_by_polarisation": {"at 5° from a": 1.69, "along b": 1.71, "nearly perpendicular to the ab plane": 1.81}, "birefringence_at_long_wavelengths": 0.11, "birefringence_at_589_nm": 0.115, "abbe_number": 44, "onset_of_direct_absorption_at_1_per_μm_eV": 4.87, "onset_above_band_gap_eV": 0.06, "onset_of_direct_absorption_at_10_per_μm_eV": 4.93, "direct_absorption_at_589_nm_per_μm": 0, "efficiency_of_an_ideal_solar_cell_0.5_μm_thick_by_direct_absorption_percent": 0.0}, "ground_state": {"method": "r²SCAN+rVV10", "program": "dft", "energy_above_hull_meV_per_atom": 0, "magnetic_order": "none"}, "notes_on_the_results": {"notes": ["Every transition is moved up by 1.55 eV, which makes the least direct gap 4.80 eV, as in HSE06. That is also its band gap.", "The transition across r²SCAN+rVV10's least direct gap, at the zone-boundary point k = (0.5, 0.5, 0), is forbidden or nearly so: its Kane energy 2|p|²/m is under 0.01 eV. The first transition at that point whose mean Kane energy is 1 eV or more lies 3.05 eV higher.", "The polarisations' onsets lie close together: their spread, from where one reaches 1 per μm to where all do, is 0.05 eV.", "Up to 12 eV, the mean ε₂, smoothed by 0.1 eV, has peaks of 1.1 at 5.0 eV, 0.63 at 6.4 eV, 6.8 at 8.0 eV and 3.7 at 11.8 eV.", "Spin–orbit coupling, which is left out, narrows the least direct gap by 0.18 eV, and may move the onsets by as much."]}, "run_times": {"this_property": ["HSE06 single point with band energies (28 atoms, 18 k-points, bands at 8 k-points): 28 s on 16 vCPUs (AMD EPYC).", "r²SCAN+rVV10 single point with independent-particle optics (28 atoms, 50 k-points, 223 bands, k·p interpolation between the k-points): 31 s on 16 vCPUs (AMD EPYC).", "r²SCAN+rVV10 single point with independent-particle optics (28 atoms, 50 k-points, 1 k-point for the optics, 64 empty bands): 21 s on 16 vCPUs (AMD EPYC).", "Together these used 21 vCPU-minutes."]}}